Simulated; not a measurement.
{"formula": "CaBi4O9", "space_group": "P2/c", "property": "point defect", "of": {"defect": "F on O's site", "site": ["O", "4g", 0.2694, 0.047, 0.9523]}, "method": {"name": "r²SCAN supercell at one k-point, searched from several starting structures in PBEsol, corrected for its size, and set against HSE06's band edges", "program": "VASP 6.6.1, with our DFT code for the band edges and the permittivity, and pydefect 0.10.1 for the correction", "known_error": "Twenty donors' levels were 0.15 eV from measured ones on average, but the seven deeper than 0.1 eV were 0.4 off and the worst 1.4; formation energies were 0.5 eV off for Schottky and Frenkel pairs, nearly all in halides, and a like calculation of neutral oxygen vacancies was 0.8 eV off."}, "notes": ["Only the nearest neighbours are listed, so longer bonds may be left out.", "The remaining notes are on the crystal's structure and ground state.", "The gap in r²SCAN is typically 20 to 30% too narrow, by our tests."], "caution": "Some of these results are doubtful; see the notes after them.", "structure": {"cell": {"a": 8.248, "b": 5.712, "c": 11.406, "beta": 129.98}, "sites": [["Ca", "2e", 0, 0.2399, 0.25], ["Bi", "4g", 0.202, 0.2992, 0.0497], ["Bi", "4g", 0.3882, 0.2491, 0.8541], ["O", "2f", 0.5, 0.4274, 0.25], ["O", "4g", 0.1062, 0.4219, 0.6372], ["O", "4g", 0.1792, 0.0747, 0.1744], ["O", "4g", 0.2694, 0.047, 0.9523], ["O", "4g", 0.2896, 0.4846, 0.4449]], "relaxed_in": "r²SCAN", "starting_structure": "a calculated one from the Materials Project"}, "values": {"host_band_gap_eV": 2.19, "stable_charges": [1, -1], "further_charges_may_be_stable": true, "transition_levels": [{"charges": "+1/-1", "above_valence_band_eV": 1.28, "below_conduction_band_eV": 0.91}], "formation_energy_with_fermi_level_at_valence_band_top_eV": {"+1": -0.37, "-1": 2.2}, "formation_energy_with_fermi_level_in_mid_gap_eV": 0.73, "growth_for_these_energies": {"chemical_potentials_from_elements_at_0_K_eV": {"F": -2.93, "O": -0.04}, "in_equilibrium_with": ["the phases into which the crystal would decompose, in its place", "solid Bi₄O₇ from the Materials Project", "solid BiO₂ from the Materials Project", "solid Ca₂Bi₂O₇ (structure by analogy)", "solid CaF₂ from the Materials Project"]}}, "ground_state": {"method": "r²SCAN", "program": "our DFT code", "energy_above_hull_meV_per_atom": 26, "magnetic_order": "none"}, "notes_on_the_results": {"notes": ["Charges from +1 to −1 were calculated, in a supercell of 56 atoms whose images lie 10.0 Å apart. There, at one mean-value k-point, away from Γ, VASP relaxed 13 defect structures with PBEsol, and then, with r²SCAN, the best at each charge that the defect held. A relaxation stops, often at its first step in the second functional, once it is predicted to gain under 4 meV more in the first or 8 meV in the second, and that gain is counted. One that runs out of steps may have up to 50 meV left. The size correction (after Kumagai and Oba) uses a static permittivity of 21 to 30 by axis. Of three sites it is on the one that is lowest at a charge of +1, by 0.03 and 0.17 eV in PBEsol. Its other charges were started only there, and on another site its levels may differ. Of the five sites that O has, only three were calculated.", "Aligned by the mean electrostatic potential, HSE06's valence-band top lies 0.52 eV below r²SCAN's, and its conduction-band bottom 0.26 eV above r²SCAN's, whose gap is 1.41 eV with the supercell's settings. These values leave out spin–orbit coupling, which narrows the ground state's gap by 0.05 eV. Unless it is said below, a deep level stays put while those edges move, so its depth changes by that edge's shift.", "The level (+1/−1) is where those two charges cross, but the charge 0 may be stable between them, since the search for a trapped electron found only one that has at most a quarter of its orbital on any one atom, and whose depth this method can't give. Such a carrier can still be a small polaron that one atom shares with its neighbours. By r²SCAN or r²SCAN+rVV10, with the self-interaction taken out, most that we examined had over two thirds of their orbital on seven atoms. The charge of −1 may not be stable at all, since the state at a charge of 0 may lie lower.", "At a charge of +1, it has 2 Bi at 2.24 to 2.51 Å, 1 Ca at 2.48 Å and 1 O at 2.69 Å, where O had 2 Bi at 2.10 to 2.23 Å, 1 Ca at 2.52 Å and 1 O at 2.69 Å. At a charge of −1, it has 1 Ca at 2.42 Å, 3 Bi at 2.42 to 2.68 Å and 3 O at 2.75 to 2.87 Å, where O had 3 Bi at 2.10 to 2.77 Å, 1 Ca at 2.52 Å and 2 O at 2.69 to 2.84 Å, and lies 0.4 Å off the site.", "By these energies the crystal can't form from O₂ at 1000 K and 1 bar (−1.10 eV for O), so, of the growths that its competing phases allow, the one that needs the least of that gas is taken, whether or not it is the best. These energies put the crystal 26 meV per atom above its competing phases of other formulas, which is within the functional's error, so it is taken as level with them, which narrows the chemical potentials' range or fixes them.", "These further numbers aren't settled. A state at a charge of 0 isn't counted, since a carrier might trap itself more deeply. If it is counted, then by r²SCAN's own states, at +1, 0 and −1, the metastable (+1/0) lies 0.79 eV below the conduction-band bottom. At a charge of 0 the search for a trapped electron found one that is bound by 0.79 eV, but only 22% of it lies on its leading atom. The distortion that traps the electron costs 0.71 eV, so that its light would peak at 0.69 eV.", "With the Fermi level less than 0.37 eV above the valence-band top its energy is below zero, so it would form until it had pushed the Fermi level back."]}, "run_times": {"this_property": ["Our DFT code, r²SCAN single point (28 atoms, 24 k-points): 11 s on 4 vCPUs (Intel Xeon 6975P-C).", "Our DFT code, HSE06 single point with band energies (28 atoms, 48 k-points, bands at 2 k-points): 2.9 min on 32 vCPUs (AMD EPYC).", "Our DFT code, r²SCAN single point with band energies (28 atoms, 48 k-points, bands at 4 k-points): 22 s on 4 vCPUs (AMD EPYC 9R14).", "Our DFT code, r²SCAN DFPT Γ-point phonons, permittivity and Born charges with their ground state (28 atoms, 48 k-points, further k-points of its own for the field's response): 8 s on one H100 GPU.", "pydefect, finite-size charge corrections, 19 runs: 2 to 3 s each on 4 vCPUs (AMD EPYC), summing to 42 s.", "Its runs, timed or not, include those on the perfect crystal, and any on an element, but not those behind its hull of competing phases."]}}